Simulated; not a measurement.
{"material": "amorphous SiO₂/largely crystalline HfO₂ with an oxide layer of 50% Dy and 50% Zr, at 3.6×10¹⁴ cations/cm²", "family": "thinner and thicker dipole layers between amorphous silica and largely crystalline hafnia", "design": {"dopant": "Dy", "codopant": "Zr", "share": 50, "cations": 4}, "added_cations_1e14_per_cm2": {"Dy": 1.81, "Zr": 1.81}, "method": "Learned potentials made this structure. NEP89 quenched the two films, and PET-MAD relaxed them, and then, with every mass set to 25 u, melted the middle of the stack at 5000 K, held it at 3200 K for 4.5 ps, cooled it to 1400 K in 9 ps and then to 100 K, and relaxed it. r²SCAN in our DFT code at 500 eV (PAW, Γ point, dipole correction) then relaxed it for up to 12 steps, towards 0.12 eV/Å. Atoms tagged 0 stayed where the potentials put them, and those tagged 2 moved as one body. The undoped stacks' and crystalline oxides' values were calculated beforehand in our DFT code, with the same PAW files. A threshold shift is the vacuum step of a blank, which is the same stack with a layer of HfO₂, less this stack's. The learned potential is poor for open 4f shells, so it melted Y in place of Dy, and only the DFT relaxation tells the two apart. There Dy is trivalent, with its 4f electrons held in the core, so their levels are left out of the gap. The blank's layer has as many cations as this one. What HSE06 adds to the blank is taken from a blank with eight. No cell was tested for whether bonds still join the silica to the hafnia.", "check_against_measurements": "At this dose the method failed its check. With La, Al and Y, mean shifts from the blank were 0.165 V off, where predicting no shift gives 0.166, though the three came out in the measured order. From the stack with no layer, which wasn't the check's zero, they were 0.05 V off. The measured values were interpolated or scaled from other doses, and the other elements and quantities are unchecked at this one. Measured with Dy alone, in other stacks: about −0.25 V from a 1 nm cap, of which an unknown share reached the interface (Van Elshocht et al., Journal of Vacuum Science and Technology B 27, 209, 2009). No measured shift was compared for Zr.", "limits": "There is no silicon channel, gate metal or fixed charge, and the layer was put at the interface by hand. The potentials have no explicit long-range electrostatics. PET-MAD's energies favour large dipoles more than r²SCAN's do, so it probably exaggerates differences between layers. The slab's free faces can set its gap. The melt's height is fixed by an assumed volume for each oxide, which the added thickness mostly repeats.", "note": "This is one small glass. Its step scatters from glass to glass by 0.6 to 1.2 V, depending on the layer, so only the mean of many is a prediction. A state's shares are as our DFT code divides it among the atoms, and another division would give other shares.", "caution": "Some of these results are doubtful; see the notes after them.", "zero_of_the_shifts": "The blank only adds HfO₂ to HfO₂, which should shift nothing, yet its vacuum step lies 0.21 ± 0.05 V from that of the stack with no layer, for an unknown cause. So the zero of these shifts is unsure by about that much, and those from the blank were mostly more negative than the measured ones. This layer's mean shift is negative from the blank and positive from the stack with no layer, so the calculation doesn't show which way it moves a threshold.", "threshold_shift_of_all_cells_V": {"mean": -0.064, "standard_error": 0.065, "cells": 128, "mean_from_the_stack_with_no_layer": 0.15}, "r2SCAN": {"vacuum_step_hafnia_less_silica_eV": -0.954, "slab_gap_eV": 4.127, "highest_filled_state_shares": {"O": 0.95, "Si": 0.01, "Hf": 0.03, "Dy": 0.01, "Zr": 0.0}, "lowest_empty_state_shares": {"O": 0.37, "Si": 0.0, "Hf": 0.62, "Dy": 0.0, "Zr": 0.0}, "threshold_shift_V": -0.642, "largest_force_left_eV_per_angstrom": 0.088, "dopants": {"Dy": {"effective_coordination_number": 4.72, "oxygen_bond_angstrom": 2.199, "share_of_its_oxygens_on_Si": 0.36, "share_of_its_oxygens_on_Hf": 0.64}, "Zr": {"effective_coordination_number": 4.85, "oxygen_bond_angstrom": 2.053, "share_of_its_oxygens_on_Si": 0.56, "share_of_its_oxygens_on_Hf": 0.56}}, "Si_O_Si_bridges": 43, "oxygens_on_one_Si": 10, "O_O_bonds": 0}, "structure_from_the_learned_potentials": {"cell_angstrom": [10.5, 10.5, 28.0], "elements": "O O Si O O O O O O Si Si O Si Si Si O O O Si O O O Si O O O Si Si O O Si O O O Si O Si O O Si O O O O O Si O Si O Si Si O O Si Si Si O O O O O Si O O O O Si Si O O O O Hf O O Hf Hf O O Hf O O O Hf O O O O O O O O O Hf O O O Hf Hf O O Hf O Hf O O Hf O Hf O Hf O O O Hf O Hf Hf O O O O O Hf Hf O Hf Hf Hf Hf O O O O O O Hf O O O O Hf O O O Dy Dy Zr O O O O Zr O O", "tags": "01111011100000101111101111100001011011100010001001100011011011101101010121122121111122211211222211222111122221212111122222112112111111221122222211111111111", "positions_angstrom": [[4.499, 5.243, 8.164], [1.96, 2.135, 9.708], [7.312, 7.188, 13.892], [0.054, 7.276, 13.351], [0.612, 6.22, 17.159], [5.368, 9.921, 7.994], [8.217, 8.454, 13.464], [0.029, 1.789, 12.215], [9.623, 6.31, 10.906], [0.792, 3.009, 8.815], [7.914, 2.068, 6.54], [8.447, 5.785, 8.674], [2.76, 0.124, 5.8], [0.438, 2.083, 6.03], [8.812, 6.966, 9.675], [2.792, 8.955, 5.387], [1.418, 5.747, 11.859], [0.643, 10.398, 9.478], [0.321, 6.913, 11.804], [5.184, 8.116, 11.335], [1.904, 0.175, 11.755], [0.823, 3.657, 5.645], [10.154, 9.282, 10.079], [6.334, 0.635, 9.967], [10.407, 9.934, 13.577], [7.552, 7.73, 10.323], [4.58, 2.954, 11.737], [3.788, 9.513, 8.188], [1.086, 4.467, 8.096], [6.609, 2.054, 5.535], [2.963, 7.455, 6.217], [9.654, 8.182, 8.981], [4.731, 3.863, 5.91], [6.811, 6.345, 12.544], [4.7, 5.049, 9.751], [4.02, 1.155, 5.382], [2.984, 5.436, 12.125], [0.561, 8.388, 11.118], [6.756, 0.108, 12.418], [8.201, 5.135, 7.217], [9.337, 1.757, 5.787], [6.716, 5.608, 6.648], [9.122, 4.067, 12.233], [8.079, 3.522, 7.244], [2.84, 0.066, 7.419], [6.01, 0.874, 8.41], [6.079, 5.747, 10.181], [5.057, 2.26, 6.068], [9.622, 5.495, 6.446], [9.548, 2.77, 11.385], [6.309, 7.056, 11.092], [3.342, 8.028, 7.694], [1.396, 0.926, 5.34], [5.08, 5.308, 6.635], [1.993, 0.549, 10.127], [9.761, 8.516, 14.051], [7.493, 1.018, 7.731], [4.829, 3.513, 10.213], [3.503, 6.263, 13.394], [1.676, 6.366, 6.234], [3.565, 5.789, 10.63], [7.564, 0.489, 11.036], [10.125, 3.19, 9.907], [4.261, 6.503, 5.837], [3.285, 10.015, 9.731], [9.589, 8.048, 15.584], [0.707, 5.04, 6.584], [0.869, 0.641, 12.996], [0.707, 1.94, 7.612], [3.377, 3.871, 12.383], [5.08, 1.998, 7.681], [8.843, 10.027, 10.712], [8.98, 4.929, 21.121], [5.031, 7.834, 18.765], [8.169, 1.976, 11.106], [3.728, 2.342, 22.227], [7.228, 2.343, 22.229], [3.21, 0.452, 16.922], [5.477, 6.291, 22.602], [4.123, 7.418, 14.894], [4.39, 5.598, 16.538], [7.187, 5.937, 17.104], [3.809, 9.076, 14.002], [8.444, 2.547, 16.177], [0.224, 9.066, 20.845], [8.981, 3.487, 22.651], [3.728, 9.065, 20.842], [4.412, 2.812, 17.025], [6.09, 7.554, 14.824], [3.732, 6.343, 20.643], [1.275, 2.431, 18.322], [4.686, 1.477, 14.384], [7.222, 9.064, 20.844], [8.973, 10.178, 21.128], [7.226, 6.345, 20.643], [8.974, 1.043, 22.601], [2.243, 4.908, 18.851], [1.06, 4.135, 17.271], [5.476, 10.181, 21.131], [7.233, 3.815, 20.835], [1.977, 3.484, 22.645], [0.454, 7.554, 18.673], [2.096, 3.55, 15.807], [5.808, 4.222, 17.067], [2.136, 10.487, 19.112], [0.228, 6.345, 20.642], [5.481, 4.931, 21.12], [5.477, 1.046, 22.608], [0.225, 7.588, 22.231], [9.01, 6.904, 18.515], [3.727, 7.589, 22.231], [3.421, 7.971, 16.709], [8.972, 8.733, 22.656], [7.151, 0.744, 15.97], [0.204, 0.598, 18.372], [2.39, 7.784, 18.992], [9.118, 6.294, 16.456], [0.226, 2.342, 22.225], [1.976, 6.289, 22.598], [3.73, 3.813, 20.833], [1.976, 1.042, 22.598], [0.224, 1.094, 20.642], [8.873, 0.099, 19.068], [7.108, 0.372, 18.049], [7.223, 7.589, 22.232], [9.857, 1.356, 16.768], [3.112, 1.817, 15.478], [1.976, 10.176, 21.126], [6.952, 7.228, 18.609], [3.724, 6.295, 18.325], [5.248, 0.069, 18.855], [6.764, 3.782, 15.34], [5.396, 5.111, 18.969], [9.598, 4.248, 16.508], [3.734, 1.094, 20.644], [1.976, 8.732, 22.654], [3.596, 9.318, 18.161], [7.23, 2.62, 17.782], [7.224, 1.095, 20.645], [0.228, 3.814, 20.831], [5.473, 8.736, 22.66], [1.98, 4.928, 21.12], [8.977, 6.291, 22.6], [5.479, 3.489, 22.646], [8.294, 2.362, 14.094], [4.234, 9.872, 12.092], [3.382, 1.979, 18.698], [6.561, 1.25, 14.091], [4.228, 1.437, 11.643], [5.983, 3.192, 12.642], [7.233, 8.937, 17.726], [1.742, 1.166, 14.21], [7.547, 4.221, 13.416], [8.207, 5.952, 14.524], [0.317, 9.217, 17.777]]}, "structure_after_r2SCAN": {"cell_angstrom": [10.5, 10.5, 28.0], "elements": "O O Si O O O O O O Si Si O Si Si Si O O O Si O O O Si O O O Si Si O O Si O O O Si O Si O O Si O O O O O Si O Si O Si Si O O Si Si Si O O O O O Si O O O O Si Si O O O O Hf O O Hf Hf O O Hf O O O Hf O O O O O O O O O Hf O O O Hf Hf O O Hf O Hf O O Hf O Hf O Hf O O O Hf O Hf Hf O O O O O Hf Hf O Hf Hf Hf Hf O O O O O O Hf O O O O Hf O O O Dy Dy Zr O O O O Zr O O", "tags": "01111011100000101111101111100001011011100010001001100011011011101101010121122121111122211211222211222111122221212111122222112112111111221122222211111111111", "positions_angstrom": [[4.499, 5.243, 8.164], [1.977, 2.2, 9.686], [7.286, 7.582, 13.701], [0.069, 7.55, 13.36], [0.511, 6.807, 17.001], [5.368, 9.921, 7.994], [8.276, 8.754, 13.208], [0.026, 2.041, 12.169], [9.538, 6.541, 10.949], [0.792, 3.009, 8.815], [7.914, 2.068, 6.54], [8.447, 5.785, 8.674], [2.76, 0.124, 5.8], [0.438, 2.083, 6.03], [8.788, 7.047, 9.605], [2.792, 8.955, 5.387], [1.366, 5.922, 11.904], [0.604, 10.491, 9.426], [0.287, 7.106, 11.821], [5.105, 8.283, 11.07], [1.899, 0.352, 11.702], [0.823, 3.657, 5.645], [10.116, 9.374, 10.028], [6.292, 0.692, 9.977], [10.458, 10.233, 13.507], [7.463, 7.835, 10.067], [4.535, 3.138, 11.784], [3.788, 9.513, 8.188], [1.086, 4.467, 8.096], [6.609, 2.054, 5.535], [2.963, 7.455, 6.217], [9.666, 8.25, 8.926], [4.731, 3.863, 5.91], [6.782, 6.668, 12.405], [4.632, 5.124, 9.752], [4.02, 1.155, 5.382], [2.944, 5.618, 12.128], [0.566, 8.536, 11.07], [6.71, 0.256, 12.428], [8.201, 5.135, 7.217], [9.337, 1.757, 5.787], [6.716, 5.608, 6.648], [9.003, 4.271, 12.063], [8.079, 3.522, 7.244], [2.84, 0.066, 7.419], [6.01, 0.874, 8.41], [6.012, 5.814, 10.182], [5.057, 2.26, 6.068], [9.622, 5.495, 6.446], [9.476, 2.923, 11.328], [6.243, 7.227, 10.915], [3.342, 8.028, 7.694], [1.396, 0.926, 5.34], [5.08, 5.308, 6.635], [1.96, 0.611, 10.073], [9.754, 8.845, 13.937], [7.493, 1.018, 7.731], [4.726, 3.599, 10.23], [3.543, 6.497, 13.324], [1.676, 6.366, 6.234], [3.482, 5.882, 10.595], [7.532, 0.572, 11.042], [10.071, 3.219, 9.833], [4.261, 6.503, 5.837], [3.257, 10.079, 9.712], [9.435, 8.523, 15.476], [0.707, 5.04, 6.584], [0.916, 0.924, 12.93], [0.707, 1.94, 7.612], [3.333, 4.053, 12.443], [5.08, 1.998, 7.681], [8.797, 10.109, 10.66], [8.86, 5.632, 21.003], [4.934, 8.458, 18.651], [8.125, 2.06, 11.121], [3.609, 3.045, 22.108], [7.109, 3.046, 22.11], [3.077, 1.062, 16.805], [5.358, 6.994, 22.483], [4.07, 7.753, 14.81], [4.292, 6.152, 16.398], [7.043, 6.566, 16.934], [3.585, 9.316, 13.834], [8.368, 3.068, 16.068], [0.105, 9.768, 20.727], [8.861, 4.189, 22.532], [3.608, 9.767, 20.724], [4.345, 3.408, 16.898], [6.026, 8.047, 14.542], [3.612, 7.046, 20.525], [1.174, 3.068, 18.225], [4.712, 1.902, 14.446], [7.103, 9.766, 20.725], [8.853, 10.88, 21.01], [7.106, 7.047, 20.525], [8.854, 1.746, 22.483], [2.133, 5.568, 18.718], [0.987, 4.731, 17.127], [5.356, 10.884, 21.013], [7.113, 4.517, 20.717], [1.858, 4.187, 22.526], [0.333, 8.129, 18.528], [2.007, 4.108, 15.664], [5.752, 4.789, 16.949], [2.031, 11.12, 18.983], [0.109, 7.048, 20.523], [5.361, 5.634, 21.002], [5.357, 1.749, 22.489], [0.105, 8.291, 22.113], [8.904, 7.361, 18.412], [3.607, 8.292, 22.113], [3.403, 8.539, 16.583], [8.853, 9.435, 22.537], [7.104, 1.276, 15.916], [0.109, 1.212, 18.238], [2.27, 8.407, 18.824], [9.0, 6.776, 16.344], [0.107, 3.044, 22.107], [1.856, 6.992, 22.479], [3.611, 4.516, 20.715], [1.857, 1.745, 22.48], [0.105, 1.797, 20.524], [8.771, 0.817, 18.95], [6.988, 0.986, 17.974], [7.103, 8.291, 22.114], [9.853, 1.95, 16.597], [3.059, 2.386, 15.346], [1.856, 10.879, 21.008], [6.845, 7.815, 18.488], [3.631, 6.918, 18.192], [5.111, 0.712, 18.742], [6.723, 4.334, 15.234], [5.318, 5.76, 18.836], [9.521, 4.772, 16.411], [3.614, 1.797, 20.526], [1.856, 9.435, 22.536], [3.487, 9.915, 18.031], [7.149, 3.219, 17.675], [7.104, 1.797, 20.526], [0.109, 4.517, 20.713], [5.354, 9.438, 22.542], [1.86, 5.631, 21.002], [8.857, 6.994, 22.481], [5.359, 4.191, 22.528], [8.214, 2.787, 14.027], [4.231, 10.014, 11.982], [3.271, 2.574, 18.553], [6.527, 1.613, 13.977], [4.261, 1.607, 11.782], [5.961, 3.467, 12.604], [7.165, 9.548, 17.701], [1.787, 1.554, 14.088], [7.494, 4.621, 13.292], [8.156, 6.37, 14.391], [0.155, 9.811, 17.687]]}, "notes_on_the_results": {"known_limit": "Where our DFT code holds a lanthanide's 4f shell in the core, it uses pslibrary's PAW files with an added f projector. That projector was set by agreement with VASP, so a repeat in VASP isn't wholly independent. "}, "run_times": ["melt and quench of 2 cells with the learned potential PET-MAD, 64 runs (155 atoms): 1,913 to 5,503 s each on 4 vCPUs (AMD EPYC, Intel Xeon).", "r²SCAN relaxation in our DFT code, 128 runs (155 atoms): 96 to 713 s each on 16 vCPUs (AMD EPYC, Intel Xeon).", "HSE06 single point in our DFT code, 4 runs (155 atoms): 552 to 812 s each on 16 vCPUs (AMD EPYC)."]}